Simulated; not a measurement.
{"what": "Modifying a surface, as before an etch: N replaced by 3 F, on bare GaN(10-10)", "coverage": "6 exchanges in the cell, which is 6.1 per nm², or 1 for each (1×1) cell of the unreconstructed face", "series": "The coverage changes, through 1, 2, 3, 4 and 6 in the cell.", "method": "Plane-wave PAW DFT in our DFT code, with a smooth cutoff centred on 570 eV, a Γ-centred 2×2 mesh, a dipole correction, and Gaussian smearing of 0.02 eV, extrapolated to zero. Slabs and gases were relaxed in r²SCAN+rVV10. RPBE, rev-vdW-DF2 and HSE06 are single points on the r²SCAN+rVV10 structures and lattice, and of those only rev-vdW-DF2 has dispersion. The cell keeps the untreated lattice, so a modified layer can be strained. Energies have no zero-point, thermal or spin–orbit terms, and none is a barrier. Each slab's energy had a search for lower electronic states, spin-polarised ones included (a lighter one in HSE06). Each gas is the lowest of a few shapes, in each functional's own lowest spin, which needn't be the measured ground state.", "starting_surface": "Ga₄₈N₄₈, over 98.6 Å². The slab was cut from the bulk crystal, with 4 bilayers and a bare, relaxed back. The lowest 2 are held.", "search": "Basin hopping with short anneals, on the learned potentials PET-MAD-XS and PET-MAD-S (1.6), which have no spin, tried 27,364 structures, with the added atoms on the surface, in its bonds and beneath it. From the lowest, 200 more were tried on another learned potential. The lowest structures on like materials and at a lower coverage (repeated at other sites) were also tried here, first on a learned potential. The surface's own atoms could move, but none was added or lost beyond the exchange, which fixes only the net composition. A structure didn't count if a molecule had come off, if two like added atoms had bonded, if one lay among the held atoms, or if it stood over 6 Å above the starting top. DFT calculated 20 of them and relaxed 14, with PET-MAD-S choosing the optimiser's steps. The lowest in this cell needn't be the real surface's form, nor one that it can reach.", "known_errors": "This surface's values haven't been checked against measurements. On elemental metals, r²SCAN+rVV10 overbound 14 measured adatoms by a mean 12% of their bonds (0.41 eV), and RPBE erred by 5%. Against nine measured enthalpies of reactions among main-group gases, the bare electronic energies were off by a mean 2% (0.16 eV) in r²SCAN+rVV10, 8% in RPBE, 5% in rev-vdW-DF2 and 2% in HSE06. Against four of tungsten's fluorides, which also lack spin–orbit coupling, r²SCAN+rVV10 overbound by a mean 7% (0.9 eV). Removal energies haven't been checked against measurements, and aren't etch rates. They can jump by several eV between coverages, with how well the hole heals. Of about 1,600 whose remaining atoms another calculation also reached, a fifth were over 10% lower with the rest in its lowest known form. RPBE's removal energies can be far below the others'. In one test each on Si, TiN and HfO₂, relaxing the slabs in RPBE at its own volume raised them by 1, 5 and 19% (up to 0.65 eV), which closed under a fifth of that difference. A second search, twice as hard and from another seed, ended over 0.05 eV a cell above or below the first in 3 of 78 plain overlayers, and in 33 of 76 rebuilt layers. Those 33 differed by a median 3% of the mean reaction energy (0.04 eV), and four by over 10%. On the same structures and one k-point, VASP differed from our DFT code by a mean 0.7% in both 173 reaction energies (0.01 eV) and 100 removal energies (0.03 eV). Lower structures can still have been missed. A rebuilt layer's shift of levels depends on the structure that its search ended in, which all the methods share. In 76 such layers a second search moved it by a mean 22% (0.24 eV) in r²SCAN+rVV10, and by up to 2 eV, with a change of sign. It moved 78 plain overlayers' shifts by a mean 4%, and seven of those by 0.05 to 0.5 eV.", "lowest_structure_in_r²SCAN+rVV10": "Back bonds broken in the cell, besides those of the atoms that were exchanged: 1. Added atoms that lie beneath a neighbour: 2. Atoms other than H, N, O, S and halogens that lie over 1.2 Å from the starting places that they best match: 2 Ga (up to 5.3 Å; 2 lifted by over 1.5 Å, and at most 2.8). New bonds among the surface's own atoms: 2 Ga–N.", "reaction_energies_eV (negative is downhill)": [{"reaction": "N(surface) + 3 HF(g) → 3 F(surface) + NH₃(g)", "mean_from_the_starting_surface": {"r²SCAN+rVV10": -3.37, "RPBE": -2.4, "rev-vdW-DF2": -2.82, "HSE06": -2.83}, "methods_on_its_sign": "they agree", "mean_from_4_to_6_in_the_cell": {"r²SCAN+rVV10": -2.78, "RPBE": -1.53, "rev-vdW-DF2": -2.13, "HSE06": -2.13}}, {"reaction": "N(surface) + 3/2 F₂(g) → 3 F(surface) + 1/2 N₂(g)", "mean_from_the_starting_surface": {"r²SCAN+rVV10": -10.81, "RPBE": -9.69, "rev-vdW-DF2": -10.11, "HSE06": -10.44}, "methods_on_its_sign": "they agree"}], "taking_off_an_atom": {"about": "The energy to take one atom of the surface into the gas, alone or with ligands from within 5 Å. PET-MAD-S ranked up to 12 unlike atoms that have enough within that reach, mostly with only their own and the nearest others, and DFT relaxed what the easiest of those left behind. That had no further search, so each value is an upper bound on its reaction's energy in this cell. A lone atom was taken from a modified site. Bonds and moves are net changes, since a like atom can drop into the hole. Only these products were tried.", "from_this_surface": [{"leaves_as": "GaF₃(g)", "its_unpaired_electrons_in_r²SCAN+rVV10": 0, "energy_eV": {"r²SCAN+rVV10": 2.49, "RPBE": 0.16, "rev-vdW-DF2": 1.72, "HSE06": 1.34}, "methods_on_the_sign": "they agree", "bonds_cut": {"Ga–N": 1, "Ga–F": 3}, "its_ligands": "It had 3 of its 3 ligands already.", "atoms_tried": 9, "largest_move_of_the_rest_Å": 0.87}]}, "the_modified_layer": {"about": "All in r²SCAN+rVV10, as means over each group. For the surface's own atoms, two numbers are the values before and after the modification. Bonds are judged by distance. A back bond joins two of the starting surface's atoms, other than H and terminal groups, and counts as broken once it's 25% longer or another atom has gone into it. ICOHP (more negative for a stronger covalent bond, and not a bond energy) and the bond order ICOBI come from our DFT code's own, still provisional projection, and compare only between bonds of the same elements. Bader's charges are left out where their basins are in doubt. Löwdin's depend on the projection, and show only trends.", "added_atoms": [{"atoms": "13 F, bonded to 2 Ga", "height_over_those_Å": 0.64, "Bader_charge_e": -0.75, "Löwdin_charge_e": -0.43, "F–Ga": {"length_Å": 1.943, "range_Å": [1.8, 2.22], "ICOHP_eV": -4.42, "ICOBI": 0.38}}, {"atoms": "3 F, bonded to 1 Ga", "height_over_those_Å": 1.46, "Bader_charge_e": -0.7, "Löwdin_charge_e": -0.45, "F–Ga": {"length_Å": 1.737, "range_Å": [1.71, 1.78], "ICOHP_eV": -7.32, "ICOBI": 0.7}}, {"atoms": "2 F, bonded to 2 Ga, with at least one of those over 0.6 Å above it", "height_over_those_Å": 0.17, "Bader_charge_e": -0.75, "Löwdin_charge_e": -0.41, "F–Ga": {"length_Å": 1.922, "range_Å": [1.81, 2.08], "ICOHP_eV": -4.6, "ICOBI": 0.4}}], "lowest_and_highest_added_atom_over_the_starting_top_Å": [-1.14, 3.55], "mean_distance_to_the_nearest_like_added_atom_Å": {"F": 2.54}, "the_surface's_atoms": [{"atoms": "4 Ga, bonded to 1 F of the added atoms", "rise_Å": -0.05, "Bader_charge_e": [1.63, 1.75], "change_of_Löwdin_charge_e": 0.11, "back_bonds_an_atom": {"before": 3.8, "kept": 3.0, "lost_in_the_exchange": 0.8}, "kept_back_bonds": {"to": "N", "length_Å": [1.92, 1.911], "ICOHP_eV": [-6.01, -6.08], "ICOBI": [0.718, 0.705]}}, {"atoms": "3 Ga, bonded to 2 F of the added atoms", "rise_Å": -0.09, "Bader_charge_e": [1.64, 1.87], "change_of_Löwdin_charge_e": 0.25, "back_bonds_an_atom": {"before": 3.7, "kept": 2.0, "lost_in_the_exchange": 1.7}, "kept_back_bonds": {"to": "N", "length_Å": [1.931, 1.871], "ICOHP_eV": [-5.83, -6.36], "ICOBI": [0.708, 0.73]}}, {"atoms": "1 Ga, bonded to 3 F of the added atoms", "rise_Å": 0.86, "Bader_charge_e": [1.55, 2.0], "change_of_Löwdin_charge_e": 0.36, "back_bonds_an_atom": {"before": 3.0, "kept": 1.0, "lost_in_the_exchange": 2.0}, "kept_back_bonds": {"to": "N", "length_Å": [1.895, 1.933], "ICOHP_eV": [-6.12, -5.85], "ICOBI": [0.743, 0.729]}}, {"atoms": "1 lifted Ga, bonded to 3 F of the added atoms", "rise_Å": 2.16, "Bader_charge_e": [1.55, 2.05], "change_of_Löwdin_charge_e": 0.43, "back_bonds_an_atom": {"before": 3.0, "kept": 0.0, "lost_in_the_exchange": 3.0, "new": {"N": 1.0}}}, {"atoms": "3 Ga, bonded to 4 F of the added atoms", "rise_Å": 0.43, "Bader_charge_e": [1.6, 1.99], "change_of_Löwdin_charge_e": 0.27, "back_bonds_an_atom": {"before": 3.3, "kept": 2.0, "lost_in_the_exchange": 1.3}, "kept_back_bonds": {"to": "N", "length_Å": [1.926, 2.043], "ICOHP_eV": [-5.74, -4.72], "ICOBI": [0.687, 0.561]}}, {"atoms": "1 lifted Ga, bonded to 5 F of the added atoms", "rise_Å": 2.75, "Bader_charge_e": [1.68, 2.08], "change_of_Löwdin_charge_e": 0.45, "back_bonds_an_atom": {"before": 4.0, "kept": 0.0, "broken": 1.0, "lost_in_the_exchange": 3.0, "new": {"N": 1.0}}}], "broken_back_bonds_in_the_cell": 1}, "levels_eV": {"about": "The edges are the highest filled and lowest empty levels on the mesh, from the vacuum over the top face. The whole slab's are often states of its untreated back, so the upper half's take only levels with a third or more of their weight above about the starting slab's middle, and can jump by 1 eV or more as a level crosses that share. They are a thin slab's, which may be surface states, and aren't the bulk's ionisation energy or electron affinity.", "edges": {"r²SCAN+rVV10": {"before": {"whole_slab": [-5.87, -3.91], "upper_half": [-5.87, -3.91]}, "after": {"whole_slab": [-8.15, -6.51], "upper_half": [-8.15, -5.56]}}, "HSE06": {"before": {"whole_slab": [-6.27, -3.46], "upper_half": [-6.27, -3.46]}, "after": {"whole_slab": [-8.82, -6.31], "upper_half": [-8.82, -5.34]}}}, "rise_of_the_vacuum_level_over_the_held_atoms'_potential": {"r²SCAN+rVV10": 2.72, "RPBE": 2.69, "rev-vdW-DF2": 2.61, "HSE06": 2.98}}, "other_structures": {"others_that_r²SCAN+rVV10_relaxed_to_within_0.01_to_0.2_eV_a_cell": 5, "some_with_other_sites_or_bonds (which needn't be the next lowest)": [{"r²SCAN+rVV10_energy_above_this_one_eV_a_cell": 0.77, "added_atoms": "14 F bonded to 2 Ga; 4 F bonded to 1 Ga. Broken bonds of the surface's own: 0."}]}, "structure": {"about": "Relaxed in r²SCAN+rVV10, in Cartesian Å, and without its 48 deepest atoms.", "cell": [[10.845, 0.0, 0.0], [-4.937, 9.095, 0.0], [0.0, 0.0, 29.0]], "added": ["F 2.40 0.66 14.68", "F 3.41 7.21 14.09", "F 6.20 8.50 13.63", "F 5.53 5.85 12.86", "F 8.91 0.57 12.85", "F 0.99 2.06 12.82", "F -2.53 7.25 12.81", "F 4.01 0.14 12.64", "F 9.08 3.06 12.60", "F 6.46 1.21 12.51", "F 0.95 7.27 12.13", "F 0.81 4.45 11.59", "F -1.28 5.12 11.01", "F 7.23 3.21 10.90", "F 4.52 1.64 10.74", "F 2.38 6.07 10.58", "F 4.74 4.87 10.09", "F 2.00 2.98 10.00"], "others": ["Ga 2.01 0.17 13.09", "Ga 4.59 7.88 13.04", "Ga -0.18 2.90 11.74", "Ga 0.52 9.03 11.44", "Ga 8.04 1.48 11.44", "N 1.74 0.12 11.13", "N 4.79 7.76 11.12", "Ga 5.70 6.12 11.10", "Ga -2.29 7.48 11.01", "Ga 0.45 6.12 10.51", "N 9.85 1.78 10.38", "Ga -0.02 0.08 10.33", "N 7.09 0.18 10.27", "N -0.59 7.76 10.21", "N 7.32 6.23 10.18", "Ga 2.84 1.29 10.17", "Ga 3.19 7.71 10.12", "Ga 8.11 4.55 10.03", "N 0.61 5.50 8.54", "Ga 9.60 2.26 8.48", "Ga 6.77 0.83 8.45", "N -4.66 8.59 8.44", "Ga -0.87 8.30 8.38", "N 8.67 3.97 8.36", "N 3.10 0.91 8.34", "Ga 7.09 6.88 8.34", "N 3.45 7.04 8.34", "N 5.90 2.47 8.31", "Ga 1.53 3.84 8.31", "Ga 4.33 5.33 8.26", "Ga 4.24 2.27 7.53", "Ga -1.07 5.32 7.52", "Ga 1.70 6.83 7.52", "N 8.52 0.98 7.51", "N 0.45 2.48 7.51", "N 3.25 3.98 7.49", "Ga 1.39 0.77 7.48", "N -2.02 7.01 7.48", "N 0.80 8.53 7.48", "Ga 6.93 3.74 7.47", "Ga 4.51 8.40 7.47", "N 6.05 5.51 7.46"]}, "run_times": ["r²SCAN+rVV10 relaxation of the starting surface in our DFT code, with other functionals' single points (96 atoms): 776 s on 16 vCPUs (AMD EPYC).", "r²SCAN+rVV10 relaxations of a gas in our DFT code, with other functionals' single points, 5 runs (2 to 4 atoms): 56 to 1,851 s each on 8 vCPUs (AMD EPYC, Intel Xeon).", "relaxations with the treatment undone, on the learned potential PET-MAD-S (1.6): 184 s on 16 vCPUs (Intel Xeon).", "HSE06 single points in our DFT code, from r²SCAN+rVV10's states, 2 runs (96 to 108 atoms): 29 to 56 s each on one H100.", "basin hopping on the learned potentials PET-MAD-XS and PET-MAD-S (1.6), 2 runs (108 atoms): 2,415 to 2,594 s each on 16 vCPUs (Intel Xeon).", "random changes to structures, with no calculation: 7 s on 4 vCPUs (AMD EPYC).", "relaxations with a learned potential, and not DFT, 3 runs (108 atoms): 1 to 21 s each on one shared H100.", "r²SCAN+rVV10 relaxations of a coverage's candidates in our DFT code, with other functionals' single points (108 atoms): 1,779 s on 16 vCPUs (AMD EPYC).", "r²SCAN+rVV10 relaxations of the surfaces that products leave behind, in our DFT code, with other functionals' single points (104 atoms): 1,064 s on 16 vCPUs (Intel Xeon)."]}